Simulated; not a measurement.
{"formula": "Rb2CaPd3F12", "space_group": "P-1", "property": "band gap", "method": {"name": "HSE06, without phonons or spin–orbit coupling", "program": "dft", "known_error": "In our one test on a magnet of a 4d or 5d metal HSE06's gap was about 2 eV wider than the measured one, and in 44 magnetic insulators of 3d metals it missed by 0.7 eV on average."}, "notes": ["Whether the gap is direct is judged in the zone of the magnetic cell, which is twice as large as the crystal's primitive cell and folds its bands.", "Excitations within a partly filled d shell can absorb light far below this gap.", "The remaining notes are on the crystal's structure and ground state.", "r²SCAN can choose the wrong magnetic order, or give one to a crystal that really has none."], "caution": "The crystal's structure or ground state is in some doubt; see the notes after the results.", "values": {"band_gap_eV": 2.65, "gap_type": "indirect", "least_direct_gap_eV": 2.7}, "structure": {"cell": {"a": 6.998, "b": 7.396, "c": 7.599, "alpha": 117.51, "beta": 116.74, "gamma": 92}, "sites": [["Rb", "2i", 0.1116, 0.3284, 0.6836], ["Ca", "1a", 0, 0, 0], ["Pd", "1d", 0.5, 0, 0], ["Pd", "1f", 0.5, 0, 0.5], ["Pd", "1h", 0.5, 0.5, 0.5], ["F", "2i", 0.149, 0.9537, 0.2924], ["F", "2i", 0.188, 0.4377, 0.4093], ["F", "2i", 0.2214, 0.8001, 0.8797], ["F", "2i", 0.3482, 0.2264, 0.1443], ["F", "2i", 0.3621, 0.0059, 0.7114], ["F", "2i", 0.4503, 0.6602, 0.3395]], "relaxed_in": "r²SCAN", "starting_structure": "a calculated one from the Alexandria database"}, "ground_state": {"method": "r²SCAN", "program": "dft", "energy_above_hull_meV_per_atom": 43, "band_gap_eV": 1.04, "magnetic_order": "antiferromagnetic", "kind_of_order_is_decided_in_this_method": false}, "notes_on_the_results": {"notes": ["The remaining notes are on the crystal's structure and ground state.", "The crystal's relaxation began in space group R-3m with 18 atoms in the primitive cell, and didn't keep that symmetry.", "The magnetic order is undecided, since the lowest states are too close to rank with confidence."]}, "run_times": {"this_property": ["HSE06 single point with band energies (36 atoms, 18 k-points, bands at 7 k-points, spin-polarised): 7.6 min on 32 vCPUs (Intel Xeon).", "PBEsol+U single point (36 atoms, 6 k-points, spin-polarised): 30 s on 4 vCPUs (Intel Xeon).", "PBEsol+U single point (36 atoms, 6 k-points, spin-polarised): 16 s on 16 vCPUs (Intel Xeon).", "PBEsol+U search for the lowest filling of the orbitals (36 atoms, 6 k-points, spin-polarised, light settings): 52 s on 4 vCPUs (Intel Xeon).", "HSE06 single point with band energies (36 atoms, 18 k-points, bands at 7 k-points, spin-polarised): 16 min on 32 vCPUs (Intel Xeon).", "Together these used 13 vCPU-hours."]}}